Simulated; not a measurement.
{"formula": "Rb2PuSnSe4", "space_group": "P2/m", "property": "orbital make-up of the electronic states", "method": {"name": "r²SCAN+rVV10, with Löwdin's projections of the states", "program": "our DFT code", "known_error": "In our tests on 61 crystals, our DFT code and VASP agreed within 0.05 eV on a centre and 1 point on a share nine times in ten, but another choice of orbitals often changes a share by 10 to 60% of itself, and typically moves a centre by 0.1 eV, or by 0.3 for an early metal's d and 0.7 for a metal's p."}, "notes": ["Our DFT code projects the states on free atoms' orbitals, made orthogonal by Löwdin's method, and our own script averages over energy, so counts and shares are approximate.", "A shell's centre is the mean energy of the middle 80% of its filled states, over all its element's atoms, and its marks are the means around their 10% and 90% points. Its count includes its share of the bonds, so a formally empty shell has one too.", "Energies are from the valence-band top, and states are counted down to −12 eV, or −17 for Rb 4p, Pu 6d, Sn 5s, Sn 5p and Se 4p. A shell may have gaps between its marks, so its centre is a mean and needn't be a level. Weight in a distant band can pull a mark far out, and the centre too.", "In reality the 5f states of Pu are much changed by spin–orbit coupling and by correlation, which are left out, so their figures are only a rough guide.", "The shares of the highest filled and the lowest empty state are means over any states that are degenerate with them. Those within 0.3 eV can differ, since a flatter band nearby can outweigh that state.", "The rest of the states lies in shells that aren't named, such as most elements' outer s, or in no orbital, as between the atoms. Most metals' empty p shells aren't projected on, so their neighbours' counts and shares take in part of that weight.", "The d shell of Pu is wide enough to take in part of the neighbours' states, so its weight in the filled states can be too high.", "These states are calculated without spin–orbit coupling, which would split Rb 4p, Se 4p and Sn 5p, and could mix or swap the make-up of the band edges.", "The remaining notes are on the crystal's structure and ground state.", "A partly filled 5f shell has several states in r²SCAN, and a calculation can end in one that is up to 0.1 eV per atom above the lowest, with another gap and another ranking of the magnetic orders.", "r²SCAN puts the filled 5f levels of plutonium too high and the empty ones too low, so the real gap may be much wider than r²SCAN's.", "The ground state's two gaps alone don't show whether spin–orbit coupling has inverted the bands.", "r²SCAN+rVV10 can choose the wrong magnetic order, or give one to a crystal that really has none."], "caution": "The crystal's structure or ground state is in some doubt; see the notes after the results.", "structure": {"cell": {"a": 7.482, "b": 4.283, "c": 8.154, "beta": 107.27}, "sites": [["Rb", "1a", 0, 0, 0], ["Rb", "1e", 0.5, 0.5, 0], ["Pu", "1f", 0, 0.5, 0.5], ["Sn", "1g", 0.5, 0, 0.5], ["Se", "2m", 0.2256, 0, 0.696], ["Se", "2n", 0.2558, 0.5, 0.3039]], "relaxed_in": "r²SCAN+rVV10", "starting_structure": "a calculated one from the Alexandria database"}, "values": {"filled_shells": {"Rb 4p": {"electrons_per_atom": 6.0, "centre_eV": -11.29, "lower_mark_eV": -11.7, "upper_mark_eV": -11.1}, "Pu 6d": {"electrons_per_atom": 2.2, "centre_eV": null, "lower_mark_eV": null, "upper_mark_eV": -1.2}, "Pu 5f": {"electrons_per_atom": 5.1, "centre_eV": -1.44, "lower_mark_eV": -2.2, "upper_mark_eV": -0.5}, "Sn 5s": {"electrons_per_atom": 1.8, "centre_eV": -5.38, "lower_mark_eV": -8.4, "upper_mark_eV": -0.2}, "Sn 5p": {"electrons_per_atom": 1.7, "centre_eV": null, "lower_mark_eV": null, "upper_mark_eV": -2.2}, "Se 4p": {"electrons_per_atom": 4.7, "centre_eV": -2.27, "lower_mark_eV": -3.8, "upper_mark_eV": -1.1}}, "shares_within_0.3_eV_of_the_valence_band_top_percent": {"Se 4p": 36, "Pu 5f": 35, "Sn 5s": 19, "Pu 6d": 7, "Sn 5p": 1, "the rest": 3}, "shares_within_0.3_eV_of_the_conduction_band_bottom_percent": {"Pu 5f": 67, "Se 4p": 23, "Sn 5s": 5, "Pu 6d": 2, "Sn 5p": 1, "the rest": 2}, "shares_of_the_highest_filled_state_percent": {"Pu 5f": 53, "Se 4p": 33, "Sn 5s": 12, "the rest": 2}, "shares_of_the_lowest_empty_state_percent": {"Pu 5f": 86, "Se 4p": 11, "the rest": 3}}, "ground_state": {"method": "r²SCAN+rVV10", "program": "our DFT code", "energy_above_hull_meV_per_atom": 45, "magnetic_order": "antiferromagnetic"}, "notes_on_the_results": {"notes": ["Part of Pu 6d lies far down, among the s bands, which pull its lower mark down to −12.6 eV, and can pull its centre too, which comes out at −4.49 eV, so neither is given as a value.", "Part of Sn 5p lies far down, among the s bands, which pull its lower mark down to −12.2 eV, and can pull its centre too, which comes out at −4.06 eV, so neither is given as a value.", "The highest energy at which Rb 4p holds most of the states is −10.84 eV, and the next band begins 3.80 eV above that.", "The remaining notes are on the crystal's structure and ground state.", "The ground state's moments on plutonium are the spins alone, without the orbital moments that spin–orbit coupling brings. The real moments on plutonium, and their order, may be quite different, or they may vanish."]}, "run_times": {"this_property": ["Our DFT code, r²SCAN+rVV10 single point with density of states (16 atoms, 5×5×5 k-mesh, 9×9×9 k-mesh for the density of states, spin-polarised): 3.5 min on 16 vCPUs (Intel Xeon)."]}}